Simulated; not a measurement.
{"formula": "Sc4RhPd3", "space_group": "P4/mmm", "property": "relaxed structure and formation energy", "method": {"name": "r²SCAN", "program": "dft", "known_error": "On alloys and other crystals with few anions or none in our tests, it missed measured formation enthalpies by 0.05 eV per atom and volumes by 1.5% on average. Its competing phases and elements may have used any of our builds. Put on one zero, their energies agreed within 0.13 meV per atom in nine of ten, but about one magnetic run in fifty ended in another state."}, "notes": ["A learned potential took the relaxation's first steps, and DFT finished it. No distortion of lower symmetry was looked for, except any that an order of spins or orbitals brings, so the crystal may be unstable against one.", "The hull is built from a list of measured and predicted phases of these elements, in the same method. Most of those were relaxed by a learned potential and then loosely by DFT, which in a few left the potential's cell as it was.", "In our tests the cohesive energies of 22 transition metals missed by 0.4 eV per atom on average, and a compound carries its elements' errors in proportion.", "The states at the Fermi level are averaged over about 0.1 eV.", "A label such as Sc1 counts that element's sites, in the structure's order.", "The formation energy is relative to hcp Sc (ferromagnetic in r²SCAN, unlike the real metal; the moments lower that metal by about 40 meV per Sc atom), fcc Rh and fcc Pd (ferromagnetic in r²SCAN, unlike the real metal; the moments lower that metal by about 10 meV per Pd atom).", "Our list of phases has no other structure of this formula, so none was compared."], "values": {"formation_energy_eV_per_atom": -0.946, "energy_above_hull_meV_per_atom": 4, "cohesive_energy_eV_per_atom": 5.18, "band_gap_eV": 0.0, "states_at_fermi_level_per_eV_per_atom": 0.58, "unenhanced_sommerfeld_coefficient_mJ_per_K2_per_mol_of_atoms": 1.37, "density_g_per_cm3": 7.13, "volume_Å3_per_atom": 17.53, "magnetic_order": "none", "dimensions_of_bonding": 3, "is_polar": false, "nearest_neighbours_Å": {"Sc–Rh": 2.8, "Sc–Pd": 2.84}, "neighbours": {"Sc1": "4 Rh at 2.80 Å, 4 Pd at 2.85 Å and 6 Sc (1 at 3.20, 4 at 3.25 and 1 at 3.35 Å)", "Sc2": "8 Pd (4 at 2.84 and 4 at 2.85 Å) and 6 Sc (4 at 3.25 and 2 at 3.35 Å)", "Rh": "8 Sc at 2.80 Å, 4 Rh at 3.25 Å and 2 Pd at 3.28 Å", "Pd1": "8 Sc at 2.85 Å and 6 Pd (4 at 3.25 and 2 at 3.34 Å)", "Pd2": "8 Sc (4 at 2.84 and 4 at 2.85 Å), 5 Pd (4 at 3.25 and 1 at 3.34 Å) and 1 Rh at 3.28 Å"}, "lowest_mixture_of_other_formulas": [{"formula": "ScPd", "space_group": "Pm-3m", "share_of_atoms": 0.75, "formation_energy_eV_per_atom": -0.908, "structure_is_from": "the Materials Project"}, {"formula": "ScRh", "space_group": "Pm-3m", "share_of_atoms": 0.25, "formation_energy_eV_per_atom": -1.075, "structure_is_from": "the Materials Project"}], "energy_above_that_mixture_meV_per_atom": 4}, "structure": {"cell": {"a": 3.255, "c": 13.243}, "sites": [["Sc", "2g", 0, 0, 0.1206], ["Sc", "2g", 0, 0, 0.3735], ["Rh", "1c", 0.5, 0.5, 0], ["Pd", "1d", 0.5, 0.5, 0.5], ["Pd", "2h", 0.5, 0.5, 0.2476]], "relaxed_in": "r²SCAN", "before_relaxation": {"source": "a calculated one from the Alexandria database", "space_group": "P4/mmm", "cell": {"a": 3.277, "c": 13.264}, "sites": [["Sc", "2g", 0, 0, 0.1186], ["Sc", "2g", 0, 0, 0.373], ["Rh", "1c", 0.5, 0.5, 0], ["Pd", "1d", 0.5, 0.5, 0.5], ["Pd", "2h", 0.5, 0.5, 0.2473]]}}, "notes_on_the_results": {"notes": ["The relaxed crystal is itself among the listed phases, one from Alexandria.", "No lower state came from starting with parallel or opposed spins."]}, "run_times": {"relaxation_and_ground_state": ["The learned potential PET-MAD, first guess at the structure, which DFT may not use (8 atoms): 7 s on 4 vCPUs (AMD EPYC).", "r²SCAN single point, 9 runs: from 11 s (8 atoms, 256 k-points, light settings) to 33 s (16 atoms, 128 k-points, spin-polarised, light settings) on 4 vCPUs, summing to 3.0 min.", "r²SCAN single point (16 atoms, 128 k-points, spin-polarised, light settings): 14 s on 16 vCPUs (AMD EPYC).", "r²SCAN relaxation (8 atoms, 256 k-points, 4 steps): 20 s on 4 vCPUs (AMD EPYC).", "r²SCAN single point with band energies (8 atoms, 288 k-points, bands at 169 k-points): 21 s on 4 vCPUs (AMD EPYC).", "Together these used 19 vCPU-minutes."]}}